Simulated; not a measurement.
{"formula": "SrCaZn2In2", "space_group": "P-3m1", "property": "relaxed structure and formation energy", "method": {"name": "r²SCAN", "program": "dft", "known_error": "On alloys and other crystals with few anions or none in our tests, it missed measured formation enthalpies by 0.05 eV per atom and volumes by 1.5% on average. Its competing phases and elements may have used any of our builds. Put on one zero, their energies agreed within 0.13 meV per atom in nine of ten, but about one magnetic run in fifty ended in another state."}, "notes": ["A learned potential took the relaxation's first steps, and DFT finished it. No distortion of lower symmetry was looked for, except any that an order of spins or orbitals brings, so the crystal may be unstable against one.", "The hull is built from a list of measured and predicted phases of these elements, in the same method. Most of those were relaxed by a learned potential and then loosely by DFT, which in a few left the potential's cell as it was.", "The states at the Fermi level are averaged over about 0.1 eV.", "The formation energy is relative to fcc Sr (ferromagnetic in r²SCAN, unlike the real metal; the moments lower that metal by about 8 meV per Sr atom), fcc Ca, hcp Zn and tetragonal In.", "Our list of phases has no other structure of this formula, so none was compared."], "structure": {"cell": {"a": 4.763, "c": 7.797}, "sites": [["Sr", "1a", 0, 0, 0], ["Ca", "1b", 0, 0, 0.5], ["Zn", "2d", "1/3", "2/3", 0.2944], ["In", "2d", "1/3", "2/3", 0.7136]], "relaxed_in": "r²SCAN", "before_relaxation": {"source": "a calculated one from the Alexandria database", "space_group": "P-3m1", "cell": {"a": 4.818, "c": 7.787}, "sites": [["Sr", "1a", 0, 0, 0], ["Ca", "1b", 0, 0, 0.5], ["Zn", "2d", "1/3", "2/3", 0.288], ["In", "2d", "1/3", "2/3", 0.7177]]}}, "values": {"formation_energy_eV_per_atom": -0.46, "energy_above_hull_meV_per_atom": 9, "cohesive_energy_eV_per_atom": 2.4, "band_gap_eV": 0.0, "states_at_fermi_level_per_eV_per_atom": 0.29, "unenhanced_sommerfeld_coefficient_mJ_per_K2_per_mol_of_atoms": 0.68, "density_g_per_cm3": 5.29, "volume_Å3_per_atom": 25.53, "magnetic_order": "none", "dimensions_of_bonding": 3, "is_polar": false, "nearest_neighbours_Å": {"Zn–In": 2.75, "Ca–Zn": 3.18, "Sr–In": 3.54}, "neighbours": {"Sr": "6 In at 3.54 Å, 6 Zn at 3.58 Å and 2 Ca at 3.90 Å", "Ca": "6 Zn at 3.18 Å, 6 In at 3.21 Å and 2 Sr at 3.90 Å", "Zn": "4 In (3 at 2.75 and 1 at 3.27 Å), 3 Ca at 3.18 Å and 3 Sr at 3.58 Å", "In": "4 Zn (3 at 2.75 and 1 at 3.27 Å), 3 Ca at 3.21 Å and 3 Sr at 3.54 Å"}, "lowest_mixture_of_other_formulas": [{"formula": "CaZn2", "space_group": "Imma", "share_of_atoms": 0.5, "formation_energy_eV_per_atom": -0.318, "structure_is_from": "the Materials Project"}, {"formula": "SrIn2", "space_group": "P6_3/mmc", "share_of_atoms": 0.5, "formation_energy_eV_per_atom": -0.621, "structure_is_from": "the Materials Project"}], "energy_above_that_mixture_meV_per_atom": 9}, "notes_on_the_results": {"notes": ["No lower state came from starting with parallel spins."]}, "run_times": {"relaxation_and_ground_state": ["The learned potential PET-MAD, first guess at the structure, which DFT may not use (6 atoms): 12 s on 4 vCPUs (AMD EPYC).", "r²SCAN single point, 5 runs (6 atoms): from 6 s (243 k-points, light settings) to 12 s (756 k-points) on 4 vCPUs (AMD EPYC), summing to 43 s.", "r²SCAN relaxation (6 atoms, 288 k-points, 5 steps): 17 s on 4 vCPUs (AMD EPYC).", "r²SCAN relaxation (6 atoms, 756 k-points, 4 steps): 11 s on 16 vCPUs (AMD EPYC).", "r²SCAN single point with band energies (6 atoms, 320 k-points, bands at 190 k-points): 16 s on 4 vCPUs (AMD EPYC).", "Together these used 8.8 vCPU-minutes."]}}